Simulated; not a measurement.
{"formula": "K2Ti2Sn2O7", "space_group": "P-3m1", "property": "electric field gradients and quadrupole couplings", "method": {"name": "r²SCAN", "program": "dft", "known_error": "In our tests on 74 crystals, 83 quadrupole couplings of various elements lay typically 10% from the measured ones, and within 25% four times in five, though small ones can be far off."}, "notes": ["The gradients are for atoms at rest. Vzz is the tensor's principal value of largest size. A coupling is the size of eQVzz/h, for the isotope's tabulated quadrupole moment Q (Stone, IAEA, INDC(NDS)-0833, 2021). A site's number counts its element's sites in the structure's order.", "Spin–orbit coupling is left out, which can move the gradients at and beside Sn. In our tests it moved some heavy elements' by next to nothing, and Bi's in Bi₂Se₃ by over half.", "The remaining notes are on the crystal's structure and ground state.", "The gap in r²SCAN is typically 20 to 30% too narrow, by our tests."], "structure": {"cell": {"a": 5.888, "c": 7.884}, "sites": [["K", "2d", "1/3", "2/3", 0.4079], ["Ti", "2c", 0, 0, 0.231], ["Sn", "2d", "1/3", "2/3", 0.857], ["O", "1a", 0, 0, 0], ["O", "6i", 0.1694, 0.8306, 0.6999]], "relaxed_in": "r²SCAN", "starting_structure": "a guess, made by putting other elements into another crystal's structure, and relaxing or resizing it with learned potentials"}, "values": {"sites": {"K": {"Vzz_1e21_V_per_m2": 0.36, "asymmetry": 0.0, "isotope": "39K", "quadrupole_coupling_size_MHz": 0.53, "highest_NQR_line_MHz": 0.265}, "Ti": {"Vzz_1e21_V_per_m2": 3.51, "asymmetry": 0.0, "Vzz_axis": "along c (towards a neighbouring O)", "isotope": "49Ti", "quadrupole_coupling_size_MHz": 20.9, "highest_NQR_line_MHz": 4.49}, "Sn": {"Vzz_1e21_V_per_m2": -25.9, "asymmetry": 0.0}, "O1": {"Vzz_1e21_V_per_m2": 1.31, "asymmetry": 0.0, "isotope": "17O", "quadrupole_coupling_size_MHz": 0.813, "highest_NQR_line_MHz": 0.244}, "O2": {"Vzz_1e21_V_per_m2": 4.42, "asymmetry": 0.07, "isotope": "17O", "quadrupole_coupling_size_MHz": 2.74, "highest_NQR_line_MHz": 0.821}}}, "ground_state": {"method": "r²SCAN", "program": "dft", "energy_above_hull_meV_per_atom": 0, "magnetic_order": "none"}, "run_times": {"this_property": ["r²SCAN single point with electric field gradients (13 atoms, 240 k-points): 11 s on 4 vCPUs (AMD EPYC)."]}}